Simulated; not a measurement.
{"formula": "KNaP3", "space_group": "Fmmm", "property": "effective masses", "method": {"name": "r²SCAN without spin–orbit coupling or phonons, as the bare bands' conductivity masses, averaged over each edge's carriers at 300 K", "program": "The DFT code and BoltzTraP2 26.3.1", "known_error": "In our tests against HSE06 with spin–orbit coupling, r²SCAN's mean masses were 8% off for the electrons of 12 semiconductors and 13% off for the holes of nine, which were mostly too light."}, "notes": ["A carrier's mass is the harmonic mean over directions.", "The distance to the next band is the least at one k-point, among the states within 0.1 eV of the edge.", "Coordinates of k are in the reciprocal axes of the conventional cell."], "values": {"electron_mass_mₑ": 0.36, "electron_masses_by_direction_mₑ": {"along c": 0.2, "along a": 0.33, "along b": 2.5}, "electron_density_of_states_mass_mₑ": 0.52, "effective_density_of_conduction_states_at_300_K_per_cm3": 9.4e+18, "conduction_bottom_at": "zone-boundary point k = (0, 1, 0)", "distance_to_the_next_conduction_band_eV": 0.3, "hole_mass_mₑ": 0.6, "hole_masses_by_direction_mₑ": {"along c": 0.47, "along b": 0.63, "along a": 0.77}, "hole_density_of_states_mass_mₑ": 0.98, "effective_density_of_valence_states_at_300_K_per_cm3": 2.4e+19, "valence_top_at": "Γ", "distance_to_the_next_valence_band_eV": 0.54}, "structure": {"cell": {"a": 8.962, "b": 8.939, "c": 12.286}, "sites": [["K", "8h", 0, 0.2153, 0], ["Na", "8f", 0.25, 0.25, 0.25], ["P", "8i", 0, 0, 0.321], ["P", "16n", 0.2063, 0, 0.4124]], "relaxed_in": "r²SCAN", "starting_structure": "a calculated one from the Open Quantum Materials Database"}, "ground_state": {"method": "r²SCAN", "program": "dft", "energy_above_hull_meV_per_atom": 23, "magnetic_order": "none"}, "notes_on_the_results": {"notes": ["The remaining notes are on the crystal's structure and ground state.", "At its size, the gap in r²SCAN is typically 20 to 40% too narrow, by our tests, and can be under half the real one."]}, "run_times": {"this_property": ["r²SCAN single point with band energies (10 atoms, 96 k-points, bands at 45 k-points): 15 s on 4 vCPUs (Intel Xeon).", "r²SCAN single point with band energies, 5 runs (10 atoms, 96 k-points): from 8 s (bands at 254 k-points) to 11 s (bands at 320 k-points) on 16 vCPUs (Intel Xeon), summing to 48 s.", "BoltzTraP2, band interpolation and Boltzmann transport (10 atoms, 4 bands, 713 irreducible k-points): 21 s on 4 vCPUs (AMD EPYC).", "Together these used 15 vCPU-minutes."]}}